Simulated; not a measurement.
{"formula": "Ba2GaO3F", "space_group": "P4/nmm", "property": "orbital make-up of the electronic states", "method": {"name": "r²SCAN, with Löwdin's projections of the states", "program": "our DFT code", "known_error": "In our tests on 61 crystals, our DFT code and VASP agreed within 0.05 eV on a centre and 1 point on a share nine times in ten, but another choice of orbitals often changes a share by 10 to 60% of itself, and typically moves a centre by 0.1 eV, or by 0.3 for an early metal's d and 0.7 for a metal's p."}, "notes": ["Our DFT code projects the states on free atoms' orbitals, made orthogonal by Löwdin's method, and our own script averages over energy, so counts and shares are approximate.", "A shell's centre is the mean energy of the middle 80% of its filled states, over all its element's atoms, and its marks are the means around their 10% and 90% points. Its count includes its share of the bonds, so a formally empty shell has one too.", "What a shell has below the lowest energy that is counted, as in the 2s bands of N, O and F, is left out, so its count can be short.", "Energies are from the valence-band top, and states are counted down to −12 eV, or −17 for Ba 5p and Ga 4s. A shell may have gaps between its marks, so its centre is a mean and needn't be a level. Weight in a distant band can pull a mark far out, and the centre too.", "The shares of the highest filled and the lowest empty state are means over any states that are degenerate with them. Those within 0.3 eV can differ, since a flatter band nearby can outweigh that state.", "The rest of the states lies in shells that aren't named, such as most elements' outer s, or in no orbital, as between the atoms. At the lowest empty state it is so large that the named shells are a poor description. Most metals' empty p shells aren't projected on, so their neighbours' counts and shares take in part of that weight.", "The empty d shell of Ba is projected on for the shares, and not for the counts.", "The d shell of Ba is wide enough to take in part of the neighbours' states, so its weight in the filled states can be too high.", "These states are calculated without spin–orbit coupling, which would split Ba 5p.", "The remaining notes are on the crystal's structure and ground state.", "The gap in r²SCAN is typically 20 to 30% too narrow, by our tests."], "structure": {"origin_choice": 2, "cell": {"a": 3.933, "c": 14.173}, "sites": [["Ba", "2c", 0.25, 0.25, 0.1031], ["Ba", "2c", 0.25, 0.25, 0.3775], ["Ga", "2c", 0.25, 0.25, 0.7762], ["O", "2c", 0.25, 0.25, 0.9095], ["O", "4f", 0.75, 0.25, 0.2497], ["F", "2c", 0.25, 0.25, 0.5725]], "relaxed_in": "r²SCAN", "starting_structure": "a calculated one from the Open Quantum Materials Database"}, "values": {"filled_shells": {"Ba 5p": {"electrons_per_atom": 5.9, "centre_eV": -10.87, "lower_mark_eV": -11.3, "upper_mark_eV": -9.6}, "Ga 4s": {"electrons_per_atom": 0.5, "centre_eV": -5.79, "lower_mark_eV": -7.1, "upper_mark_eV": -4.0}, "Ga 4p": {"electrons_per_atom": 0.8, "centre_eV": -3.49, "lower_mark_eV": -7.4, "upper_mark_eV": -1.8}, "O 2p": {"electrons_per_atom": 5.2, "centre_eV": -1.77, "lower_mark_eV": -4.6, "upper_mark_eV": -0.7}, "F 2p": {"electrons_per_atom": 5.8, "centre_eV": -4.01, "lower_mark_eV": -4.3, "upper_mark_eV": -3.6}}, "shares_within_0.3_eV_of_the_valence_band_top_percent": {"O 2p": 95, "Ba 5d": 2, "the rest": 2}, "shares_within_0.3_eV_of_the_conduction_band_bottom_percent": {"Ga 4s": 40, "O 2p": 10, "Ga 4p": 9, "Ba 5d": 5, "F 2p": 2, "the rest": 34}, "shares_of_the_highest_filled_state_percent": {"O 2p": 97, "Ba 5d": 2, "the rest": 1}, "shares_of_the_lowest_empty_state_percent": {"Ga 4s": 37, "Ga 4p": 8, "O 2p": 7, "F 2p": 2, "Ba 5d": 1, "the rest": 45}}, "ground_state": {"method": "r²SCAN", "program": "our DFT code", "energy_above_hull_meV_per_atom": 42, "magnetic_order": "none"}, "notes_on_the_results": {"notes": ["The highest energy at which Ba 5p holds most of the states is −10.40 eV, and the next band begins 3.15 eV above that."]}, "run_times": {"this_property": ["Our DFT code, r²SCAN single point with density of states, 2 runs (14 atoms, 147 k-points, 784-point k-mesh for the density of states): 15 s each on 16 vCPUs (AMD EPYC).", "Of these, the runs added for the analysis of the shells (methods run: r²SCAN) used 4.0 vCPU-minutes.", "Of these, the runs added for the analysis of the band edges (methods run: r²SCAN) used 4.0 vCPU-minutes.", "A calculation may also rest on runs that weren't added for it."]}}